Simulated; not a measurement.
{"material": "rutile TiO₂ with 1 Sc for Ti and 1 Ta for Ti in 16 formula units, in the lowest arrangement found, stress-free", "wanted": "its energy against competing phases", "series": ["rutile TiO₂ with 1 M for Ti and 1 Ta for Ti in 16 formula units, in the lowest arrangement found, stress-free: M changes", "rutile TiO₂ with 1 Sc for Ti in 16 formula units, made neutral, in the lowest arrangement found, stress-free: what makes it neutral changes", "rutile TiO₂ with 1 Sc for Ti and 1 M for Ti in 16 formula units, in the lowest arrangement found, stress-free: M changes", "rutile TiO₂ with n times 1 Sc for Ti and 1 Ta for Ti, in the lowest arrangement found, stress-free: the share changes"], "method": "Plane-wave PAW DFT in VASP 6.6.1 (a patched build, r10), at 0 K and without spin, in a neutral periodic cell, Ti₁₄ScTaO₃₂. It has a cutoff of 600 eV, mostly the GW potentials, a correction for Pulay stress, and 8 k-points, moved a quarter of a step off Γ. The learned potential PET-MAD relaxed all 6 distinct arrangements of the added and missing atoms. It then searched for distortions from 190 shaken starts, and PBEsol relaxed its lowest 6 minima and went on from the lowest. The arrangements had two searches, of which the second and longer favoured symmetric ones, and replaced the first only if PBEsol put it 3 meV per formula unit lower. Each functional relaxed the atoms and the lattice itself, and went on downhill wherever a vibration at Γ was unstable, alone or with a strain, whose stiffness was taken from the learned potential. So only distortions with this cell's period were tried. Each other phase has its own search and relaxations, in a cell and on a k-mesh of its own. The α-PbO₂-type cell had no test of its vibrations in DFT. HSE06's energies are for the r²SCAN+rVV10 structures, as PBEsol's on a fine k-mesh plus the hybrid's change from it on a coarse one.", "definitions": "A formula unit is that of the undoped host, TiO₂, with its share of any added or missing atoms. Energies have no zero-point or thermal part, and no surfaces. A cell's framework is the bonds of the cations on Ti's sites, up to 1.3 times each one's mean length. The cell counts as its phase while it keeps most of the ideal framework's bonds, gains few others, and keeps roughly its shape, so it may be tilted, distorted, or rebuilt around a dopant. Coordinations are Hoppe's effective ones.", "known_errors": ["Against measurements, where the first method is judged by marks that were set beforehand.", "The enthalpy from undoped rutile to anatase, brookite and α-PbO₂-type TiO₂, in r²SCAN+rVV10, PBEsol, the LDA and HSE06: 3 changes are off by 169%, 287%, 240% and 305% of their mean size (mark 50%); the sign is right in 0, 0, 0 and 0 of 3 (mark 100%). That misses.", "Every method here puts undoped anatase, brookite and α-PbO₂-type TiO₂ below rutile, though all three are measured to lie above it.", "In four cases, finer k-meshes moved these energies by up to 1.5 meV per formula unit (6% of that difference), and HSE06's by up to 4 meV (1% of that one).", "A doped cell is one arrangement, and not an average over them. So the arrangement, and the cell's shape, can decide the sign of a change, and of a trend with the share.", "The learned potential slightly favours polar forms. Of the first 135 cells that were searched again from another seed, two ended lower, by 1 and 4 meV per formula unit. "], "the anatase phase's energy over the rutile one's, in meV per formula unit": {"r²SCAN+rVV10": 4.0, "PBEsol": -56.0, "LDA": -27.8, "HSE06": -87.0, "methods_agree_on_the_sign": "no"}, "the α-PbO₂-type phase's energy over the rutile one's, in meV per formula unit": {"r²SCAN+rVV10": -29.5, "PBEsol": -24.9, "LDA": -32.0, "HSE06": -12.5, "methods_agree_on_the_sign": "yes"}, "changes": {"from": "rutile TiO₂, stress-free", "the anatase phase's energy over the rutile one's, in meV per formula unit": {"r²SCAN+rVV10": 8.3, "PBEsol": 6.8, "LDA": 6.8, "HSE06": 4.3, "methods_agree_on_the_sign": "yes"}, "the α-PbO₂-type phase's energy over the rutile one's, in meV per formula unit": {"r²SCAN+rVV10": -2.9, "PBEsol": -2.5, "LDA": -3.5, "HSE06": -6.3, "methods_agree_on_the_sign": "yes"}}, "each_phase_in_r²SCAN+rVV10": {"rutile": {"space_group": "Fmm2", "a_b_c_A": [4.605, 4.605, 2.975], "volume_per_formula_unit_A3": 31.55, "mean_bond_A_and_coordination": {"Ti": [1.957, 5.9], "Ta": [1.972, 6.0], "Sc": [2.064, 6.0]}, "framework's_bonds": {"ideal": 96, "lost": 0, "new": 0}, "largest_shift_from_an_ideal_site_A": 0.12, "HSE06_gap_eV": 3.43}, "anatase": {"space_group": "Pmm2", "a_b_c_A": [3.797, 3.791, 9.615], "volume_per_formula_unit_A3": 34.6, "mean_bond_A_and_coordination": {"Ti": [1.948, 5.9], "Sc": [2.046, 5.9], "Ta": [1.963, 5.9]}, "framework's_bonds": {"ideal": 96, "lost": 0, "new": 0}, "largest_shift_from_an_ideal_site_A": 0.15, "HSE06_gap_eV": 3.71}, "α-PbO₂-type": {"space_group": "P1", "a_b_c_A": [4.565, 5.521, 4.917], "volume_per_formula_unit_A3": 30.98, "mean_bond_A_and_coordination": {"Ti": [1.941, 5.5], "Ta": [1.973, 5.7], "Sc": [2.076, 5.9]}, "framework's_bonds": {"ideal": 96, "lost": 0, "new": 0}, "largest_shift_from_an_ideal_site_A": 0.17, "HSE06_gap_eV": 4.32}}, "run_times": ["a search with the learned potential PET-MAD, 3 runs (48 atoms): 136 to 245 s each on 16 vCPUs (AMD EPYC).", "a search with the learned potential PET-MAD, 3 runs (48 atoms): 159 to 478 s each on 32 vCPUs (AMD EPYC, Intel Xeon).", "PBEsol relaxation in VASP, 20 runs (48 atoms): 122 to 1,146 s each on 32 vCPUs (AMD EPYC, Intel Xeon).", "PBEsol forces on displaced atoms in VASP, 12 runs (48 atoms): 958 to 2,659 s each on 32 vCPUs (AMD EPYC, Intel Xeon).", "r²SCAN+rVV10 relaxation in VASP, 4 runs (48 atoms): 403 to 2,972 s each on 32 vCPUs (AMD EPYC, Intel Xeon).", "PBEsol permittivity and Born charges by perturbation theory in VASP, 3 runs (48 atoms): 1,959 to 4,838 s each on 32 vCPUs (AMD EPYC).", "r²SCAN+rVV10 forces on displaced atoms in VASP, 11 runs (48 atoms): 904 to 2,441 s each on 32 vCPUs (AMD EPYC, Intel Xeon).", "r²SCAN+rVV10 relaxation under constant forces in VASP, 3 runs (48 atoms): 2,087 to 2,628 s each on 32 vCPUs (AMD EPYC, Intel Xeon).", "r²SCAN+rVV10 levels on a fine mesh in VASP (48 atoms): 989 s on 32 vCPUs (Intel Xeon).", "PBEsol relaxation under constant forces in VASP, 2 runs (48 atoms): 990 to 1,292 s each on 32 vCPUs (AMD EPYC).", "PBEsol levels on a fine mesh in VASP, 4 runs (48 atoms): 782 to 1,039 s each on 32 vCPUs (AMD EPYC, Intel Xeon).", "LDA relaxation in VASP, 5 runs (48 atoms): 265 to 1,277 s each on 32 vCPUs (AMD EPYC).", "LDA forces on displaced atoms in VASP, 6 runs (48 atoms): 415 to 3,293 s each on 32 vCPUs (AMD EPYC).", "LDA permittivity and Born charges by perturbation theory in VASP (48 atoms): 3,223 s on 32 vCPUs (Intel Xeon).", "LDA relaxation under constant forces in VASP, 2 runs (48 atoms): 527 to 1,273 s each on 32 vCPUs (AMD EPYC, Intel Xeon).", "LDA levels on a fine mesh in VASP (48 atoms): 645 s on 32 vCPUs (Intel Xeon).", "HSE06 single point in VASP, 3 runs (48 atoms): 3,685 to 5,442 s each on 32 vCPUs (AMD EPYC).", "dielectric-dependent hybrid single point in VASP (48 atoms): 1,946 s on 32 vCPUs (AMD EPYC)."]}